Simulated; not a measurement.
{"formula": "LaTiRh2Al", "space_group": "I-4m2", "property": "optical response and colour of a metal", "method": {"name": "r²SCAN", "program": "dft", "known_error": "In our tests on 21 metals, its reflectance near 633 nm missed the measured one by 4 percentage points in the median, but by 19 to 28 in copper, TiN and AuAl₂, and in an earlier test by 38 in VN."}, "notes": ["The spectrum is that of independent particles, without local fields or spin–orbit coupling. The free electrons' damping isn't calculated, but taken as 0.1 eV. The transitions between bands are smeared by 0.1 eV, and their lifetimes, which would smooth peaks and dips, are left out.", "A reflectance is a flat surface's at normal incidence, and the colour is that of its mirror reflection in daylight. They and ε are means over polarisations. The film is free-standing and has that mean ε, and the sunlight is AM1.5G. The sphere is far smaller than the wavelength, and a value for a range is a mean over photon energy. The dip is the lowest clear local minimum from 390 to 750 nm, and its place is only rough.", "r²SCAN misplaces the f levels of La, so the transitions from or to them are unreliable.", "The lowest plasmon is taken as the first energy at which ε₁ rises through zero with an ε₂ under 2, or under 5 if that zero is sharp. The strongest peak of energy loss can lie far higher. Over 8 eV ε₁ often grazes zero, so the plasmon can be many eV wide, and another zero could have counted. Its energy hasn't been tested against measurement."], "structure": {"cell": {"a": 4.095, "c": 11.487}, "sites": [["La", "2a", 0, 0, 0], ["Ti", "2c", 0, 0.5, 0.25], ["Rh", "4e", 0, 0, 0.3799], ["Al", "2d", 0, 0.5, 0.75]], "relaxed_in": "r²SCAN", "starting_structure": "a calculated one from the Alexandria database"}, "values": {"unscreened_plasma_energy_of_free_electrons_eV": 3.4, "least_unscreened_plasma_energy_over_polarisations_eV": 2.45, "polarisation_of_plasmon_and_onset": "across c", "lowest_plasmon_eV": 10.97, "interband_onset_eV": null, "reflectance_percent": {"450 nm": 56, "550 nm": 51, "633 nm": 50, "650 nm": 51}, "permittivity_at_633_nm": {"ε1": 5.1, "ε2": 20}, "dip_in_reflectance": {"wavelength_nm": 580, "reflectance_percent": 49}, "interband_ε2": {"0.5 eV": 65, "0.75 eV": 51, "1 eV": 30, "1.25 eV": 24, "1.5 eV": 19, "2 eV": 19, "3 eV": 17, "5 eV": 8.7}, "colour_CIELAB": {"L*": 77, "a*": 0, "b*": -5, "C*": 5}, "sunlight_absorbed_by_an_opaque_piece_percent": 44, "daylight_through_a_10_nm_film_percent": 21, "width_of_hyperbolic_range_eV": 0.0, "absorption_of_a_small_sphere_in_water_um2_per_um3": {"400 to 700 nm": 12, "700 to 1350 nm": 5.8}, "mean_interband_ε2_from_800_to_2500_nm": 36}, "ground_state": {"method": "r²SCAN", "program": "dft", "energy_above_hull_meV_per_atom": 60, "magnetic_order": "none"}, "notes_on_the_results": {"notes": ["The free electrons' plasma energy is 3.40 eV (3.8 across c and 2.4 along c). The plasmon is given for light polarised across c, where the crystal conducts best. That polarisation's ε₁ first rises through zero at 1.57 eV, but with an ε₂ of 19 that is too damped to count as a plasmon. The lowest zero that is sharp, or has little loss, is the plasmon at 10.97 eV.", "Up to 8 eV, the mean ε₂ of the transitions between bands has a local peak of 24 at 2.5 eV. For light polarised across c, the ε₂ of the transitions between bands is already over 1 at 0.3 eV, the lowest energy that is looked at, so no onset is given. A clear window, in which it stays under 1 just above the plasmon, is looked for only where the plasmon lies under 5 eV.", "The absorption of a small sphere of it in water has no strong, clear peak between 0.5 and 5 eV, but rises to 62 μm² per μm³ by 5 eV. The sphere's plasmon needs ε₁ near −3.5 and a small ε₂.", "From 2.58 eV to 3.24 eV, ε₁ is negative for one polarisation and positive for another, and that is the widest of several such stretches. But to count as hyperbolic it has to be larger in size than ε₂ in both, and no such range is 0.05 eV wide. Within that stretch it comes nearest at 3.12 eV, where ε is 2.0 + 18i across c and −6.0 + 16i along c."]}, "run_times": {"this_property": ["r²SCAN single point with independent-particle optics (5 atoms, 800 k-points, 400-point k-mesh for the optics, 88 bands, k·p interpolation between the k-points): 52 s on 4 vCPUs (AMD EPYC)."]}}